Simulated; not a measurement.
{"formula": "Ni3PtSi2", "space_group": "P4mm", "property": "optical response and colour of a metal", "method": {"name": "r²SCAN", "program": "dft", "known_error": "In our tests on 21 metals, its reflectance near 633 nm missed the measured one by 4 percentage points in the median, but by 19 to 28 in copper, TiN and AuAl₂, and in an earlier test by 38 in VN."}, "notes": ["The spectrum is that of independent particles, without local fields or spin–orbit coupling. The free electrons' damping isn't calculated, but taken as 0.1 eV. The transitions between bands are smeared by 0.1 eV, and their lifetimes, which would smooth peaks and dips, are left out.", "A reflectance is a flat surface's at normal incidence, and the colour is that of its mirror reflection in daylight. They and ε are means over polarisations. The film is free-standing and has that mean ε, and the sunlight is AM1.5G. The sphere is far smaller than the wavelength, and a value for a range is a mean over photon energy.", "The lowest plasmon is taken as the first energy at which ε₁ rises through zero with an ε₂ under 2, or under 5 if that zero is sharp. The strongest peak of energy loss can lie far higher. Over 8 eV ε₁ often grazes zero, so the plasmon can be many eV wide, and another zero could have counted. Its energy hasn't been tested against measurement."], "values": {"unscreened_plasma_energy_of_free_electrons_eV": 3.52, "least_unscreened_plasma_energy_over_polarisations_eV": 3.13, "polarisation_of_plasmon_and_onset": "across c", "lowest_plasmon_eV": 19.76, "interband_onset_eV": null, "reflectance_percent": {"450 nm": 49, "550 nm": 51, "633 nm": 53, "650 nm": 53}, "permittivity_at_633_nm": {"ε1": 2.8, "ε2": 21}, "interband_ε2": {"0.5 eV": 36, "0.75 eV": 30, "1 eV": 32, "1.25 eV": 39, "1.5 eV": 25, "2 eV": 21, "3 eV": 16, "5 eV": 8.5}, "colour_CIELAB": {"L*": 77, "a*": 0, "b*": 3, "C*": 3}, "sunlight_absorbed_by_an_opaque_piece_percent": 45, "daylight_through_a_10_nm_film_percent": 24, "width_of_hyperbolic_range_eV": 0.0, "absorption_of_a_small_sphere_in_water_um2_per_um3": {"400 to 700 nm": 14, "700 to 1350 nm": 5.0}, "mean_interband_ε2_from_800_to_2500_nm": 33}, "structure": {"cell": {"a": 3.483, "c": 5.94}, "sites": [["Ni", "1a", 0, 0, 0], ["Ni", "2c", 0.5, 0, 0.3572], ["Pt", "1b", 0.5, 0.5, 0.7273], ["Si", "1a", 0, 0, 0.6158], ["Si", "1b", 0.5, 0.5, 0.1147]], "relaxed_in": "r²SCAN", "starting_structure": "a calculated one from the Open Quantum Materials Database"}, "ground_state": {"method": "r²SCAN", "program": "dft", "energy_above_hull_meV_per_atom": 30, "magnetic_order": "none"}, "notes_on_the_results": {"notes": ["The free electrons' plasma energy is 3.52 eV (3.7 across c and 3.1 along c). The plasmon is given for light polarised across c, where the crystal conducts best. That polarisation's ε₁ first rises through zero at 0.89 eV, but with an ε₂ of 30 that is too damped to count as a plasmon. The lowest zero that is sharp, or has little loss, is the plasmon at 19.76 eV.", "Up to 8 eV, the mean ε₂ of the transitions between bands has local peaks of 39 at 0.4 eV and 39 at 1.2 eV. For light polarised across c, the ε₂ of the transitions between bands is already over 1 at 0.3 eV, the lowest energy that is looked at, so no onset is given. A clear window, in which it stays under 1 just above the plasmon, is looked for only where the plasmon lies under 5 eV.", "At 633 nm, by axis, ε is 6.7 + 19i across c and −5.1 + 25i along c. Depending on the polarisation, it reflects 49% across c and 61% along c, a contrast of 12 points.", "The absorption of a small sphere of it in water has no strong, clear peak between 0.5 and 5 eV, but rises to 47 μm² per μm³ by 5 eV. The sphere's plasmon needs ε₁ near −3.5 and a small ε₂.", "From 1.51 eV to 2.89 eV, ε₁ is negative for one polarisation and positive for another, and that is the widest of several such stretches. But to count as hyperbolic it has to be larger in size than ε₂ in both, and no such range is 0.05 eV wide. Within that stretch it comes nearest at 2.32 eV, where ε is 7.2 + 18i across c and −5.9 + 15i along c."]}, "run_times": {"this_property": ["r²SCAN single point with independent-particle optics (6 atoms, 810 k-points, 405-point k-mesh for the optics, 85 bands, k·p interpolation between the k-points): 50 s on 4 vCPUs (AMD EPYC)."]}}